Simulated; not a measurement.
{"formula": "Li2SrNpBr8", "space_group": "P-1", "property": "electric field gradients and quadrupole couplings", "method": {"name": "r²SCAN+U (U = 1 eV on Np)", "program": "dft", "known_error": "In our tests on 74 crystals, none a known magnet or with a U, 83 quadrupole couplings lay typically 10% from the measured ones, but small ones can be far off, and in four salts with nearly degenerate d orbitals Fe's Mössbauer splittings were mostly 1.6 to 3 times too large."}, "notes": ["The gradients are for atoms at rest. Vzz is the tensor's principal value of largest size. A coupling is the size of eQVzz/h, for the isotope's tabulated quadrupole moment Q (Stone, IAEA, INDC(NDS)-0833, 2021). A site's number counts its element's sites in the structure's order.", "Spin–orbit coupling is left out, which can move the gradients at and beside Np. In our tests it moved some heavy elements' by next to nothing, and Bi's in Bi₂Se₃ by over half.", "The gradients are those of the magnetic state, whose order, uneven filling of the orbitals or slight distortion can give a site a gradient or an asymmetry that the structure's symmetry forbids. Where it makes a site's atoms differ, the largest is given. An NQR line leaves out the hyperfine field of that order, which would split it.", "The remaining notes are on the crystal's structure and ground state.", "The ground state's moments on neptunium are the spins alone, without the orbital moments that spin–orbit coupling brings. The real moments on neptunium, and their order, may be quite different, or they may vanish.", "r²SCAN+U can choose the wrong magnetic order, or give one to a crystal that really has none."], "caution": "Some of these results are doubtful; see the notes after them.", "values": {"sites": {"Li": {"Vzz_1e21_V_per_m2": 0.077, "asymmetry": 0.4, "isotope": "7Li", "quadrupole_coupling_size_MHz": 0.074, "highest_NQR_line_MHz": 0.038}, "Sr": {"Vzz_1e21_V_per_m2": 4.75, "asymmetry": 0.86, "isotope": "87Sr", "quadrupole_coupling_size_MHz": 35.0, "highest_NQR_line_MHz": 5.47}, "Np": {"Vzz_1e21_V_per_m2": null}, "Br1": {"Vzz_1e21_V_per_m2": 10.3, "asymmetry": 0.96, "Vzz_axis": "towards a neighbouring Np", "isotope": "79Br", "quadrupole_coupling_size_MHz": 76.8, "highest_NQR_line_MHz": 43.9}, "Br2": {"Vzz_1e21_V_per_m2": 10.7, "asymmetry": 0.97, "Vzz_axis": "towards a neighbouring Np", "isotope": "79Br", "quadrupole_coupling_size_MHz": 79.7, "highest_NQR_line_MHz": 45.6}, "Br3": {"Vzz_1e21_V_per_m2": 12.5, "asymmetry": 0.55, "Vzz_axis": "towards a neighbouring Np", "isotope": "79Br", "quadrupole_coupling_size_MHz": 93.1, "highest_NQR_line_MHz": 48.8}, "Br4": {"Vzz_1e21_V_per_m2": 5.24, "asymmetry": 0.8, "Vzz_axis": "at 49° to its shortest bond (to Li)", "isotope": "79Br", "quadrupole_coupling_size_MHz": 39.1, "highest_NQR_line_MHz": 21.6}}}, "structure": {"cell": {"a": 6.89, "b": 7.108, "c": 8.89, "alpha": 71.56, "beta": 89.7, "gamma": 78.99}, "sites": [["Li", "2i", 0.4624, 0.3555, 0.1748], ["Sr", "1a", 0, 0, 0], ["Np", "1b", 0, 0, 0.5], ["Br", "2i", 0.1095, 0.2525, 0.208], ["Br", "2i", 0.123, 0.2274, 0.6686], ["Br", "2i", 0.3678, 0.7544, 0.5483], ["Br", "2i", 0.4044, 0.7334, 0.0609]], "relaxed_in": "r²SCAN+U (U = 1 eV on Np)", "starting_structure": "a calculated one from the Alexandria database"}, "ground_state": {"method": "r²SCAN+U", "program": "dft", "energy_above_hull_meV_per_atom": 39, "magnetic_order": "ferromagnetic", "kind_of_order_is_decided_in_this_method": false}, "notes_on_the_results": {"notes": ["In 10²¹ V/m², Vzz comes out as +14.6 (asymmetry 0.32) at Np. That isn't given as a value, since the f shell may be partly filled, and this calculation can't be relied on for which of its orbitals are filled.", "By Löwdin's projections, Br1's p orbital along the axis of Vzz holds 1.72 electrons, and the two across it 1.84 each on average; Br2's p orbital along the axis of Vzz holds 1.68 electrons, and the two across it 1.81 each on average; Br3's p orbital along the axis of Vzz holds 1.69 electrons, and the two across it 1.84 each on average. These counts move charge from anions to cations, so they compare only between sites with like neighbours, and to about 0.03 electron. In our tests an imbalance of under 0.2 electron followed the gradient poorly.", "Where the asymmetry is near 1, Vzz's sign and axis say little.", "The remaining notes are on the crystal's structure and ground state.", "The magnetic order is undecided, since the lowest states are too close to rank with confidence.", "The electrons with a U may settle in several states, and this is the lowest that a search found in this cell."]}, "run_times": {"this_property": ["r²SCAN+U single point with electric field gradients (12 atoms, 120 k-points, spin-polarised): 59 s on 16 vCPUs (Intel Xeon).", "r²SCAN+U single point (12 atoms, 120 k-points, spin-polarised): 66 s on 16 vCPUs (Intel Xeon).", "Together these used 33 vCPU-minutes."]}}